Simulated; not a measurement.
{"formula": "KIO3", "space_group": "R3c", "property": "dielectric response", "method": {"name": "r²SCAN perturbation theory, at 0 K", "program": "dft", "known_error": "In our tests against measurements, in r²SCAN, electronic permittivities of main-group and closed-shell compounds were typically 4% too high (65 crystals), and static ones under 20 were 4% off (85, mostly measured at room temperature)."}, "notes": ["The indices and the reflectance, at normal incidence, hold well below the gap and above the vibrations, and the polarisability is by Clausius and Mossotti's relation. A single permittivity is a mean over directions, and the single index and the reflectance follow from the mean electronic permittivity. The principal indices are listed lowest first, and the birefringence is their spread.", "Tensors have x along a and y in the plane of a and b, and a Born tensor is that of the atom at its site's listed position, with a row for each direction of the field.", "The listed frequencies are harmonic, at Γ and transverse, with each degenerate set given once. Stability away from Γ wasn't calculated.", "The static permittivity is for a cell that keeps its shape, so it leaves out any part from a piezoelectric strain.", "The values leave out spin–orbit coupling.", "The remaining notes are on the crystal's structure and ground state.", "The gap in r²SCAN is typically 20 to 30% too narrow, by our tests.", "With spin–orbit coupling a gap in r²SCAN is usually too narrow, so it needn't be nearer the real one than the gap without."], "values": {"static_permittivity": 9.26, "electronic_permittivity": 3.29, "ionic_permittivity": 5.96, "refractive_index": 1.81, "principal_refractive_indices": [1.721, 1.859, 1.859], "birefringence": 0.138, "reflectance_below_the_gap": 0.084, "electronic_polarisability_Å3_per_formula_unit": 9.19, "static_permittivity_tensor": [[9.29, 0, 0], [0, 9.29, 0], [0, 0, 9.18]], "electronic_permittivity_tensor": [[3.46, 0, 0], [0, 3.46, 0], [0, 0, 2.96]], "born_charges_e": [{"site": "K", "mean": 1.22, "tensor": [[1.25, -0.08, 0], [0.08, 1.25, 0], [0, 0, 1.18]]}, {"site": "I", "mean": 3.65, "tensor": [[4.06, -0.31, 0], [0.31, 4.06, 0], [0, 0, 2.83]]}, {"site": "O", "mean": -1.62, "tensor": [[-1.92, -0.86, 0.93], [-0.73, -1.62, 0.65], [0.41, 0.25, -1.33]]}], "infrared_active_frequencies_cm-1": [31, 79, 103, 117, 121, 144, 168, 301, 328, 333, 717, 750, 760], "permittivity_that_each_adds": [1.35, 1.7, 0.0, 1.54, 0.02, 0.01, 0.07, 0.28, 0.29, 0.01, 0.61, 0.08, 0.01], "other_optical_frequencies_cm-1": [79, 132, 175, 357, 795], "highest_polar_longitudinal_frequency_cm-1": 812}, "measured": ["Measured on KIO3 (triclinic, P1): refractive index 1.828 (single crystal, at 500 nm, middle principal value).", "Measured on KIO3 (P1): refractive index 1.8358 (single crystal, at 589.3 nm, greatest principal value).", "Measured on KIO3 (P1): refractive index 1.8317 (at 589 nm, middle principal value).", "Measured on KIO3 (P1): static permittivity 10 (293 K, at 100 kHz).", "Measured on KIO3 (P1): static permittivity 16.9 (at 2 MHz)."], "structure": {"cell": {"a": 6.295, "c": 15.536}, "sites": [["K", "6a", 0, 0, 0], ["I", "6a", 0, 0, 0.2496], ["O", "18b", 0.047, 0.4632, 0.4711]], "relaxed_in": "r²SCAN", "starting_structure": "a calculated one from the Materials Project"}, "ground_state": {"method": "r²SCAN", "program": "dft", "energy_above_hull_meV_per_atom": 0, "magnetic_order": "none"}, "notes_on_the_results": {"notes": ["Of the 5.96 that the ions add to the mean permittivity, 1.70 comes from the vibration at 79 cm⁻¹ (kinetic energy 77% K, 13% O and 11% I), 1.54 from that at 117 cm⁻¹ (77% K and 14% O) and 1.35 from that at 31 cm⁻¹ (85% O and 11% I). The polar vibrations' mean frequency, weighted by what each adds and taken over inverse squares, is 58 cm⁻¹.", "The lowest optical vibration's kinetic energy is 85% O and 11% I, and the highest one's 93% O."]}, "run_times": {"this_property": ["r²SCAN DFPT Γ-point phonons, permittivity and Born charges with their ground state (10 atoms, 4×4×4 k-mesh, further k-points of its own for the field's response): 29 s on 16 vCPUs (AMD EPYC)."]}}